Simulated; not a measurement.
{"formula": "WO2F2", "space_group": "Pmc2_1", "property": "large polarons", "method": {"name": "r²SCAN+rVV10, by Fröhlich's model and Feynman's solution of it, from the band masses, the Born charges and the vibrations at Γ, with the response to a field in r²SCAN", "program": "dft", "known_error": "In our tests on six simple semiconductors and halides, the electrons' coupling lay within 20% of the value that follows from measurements in five (listed by Devreese, arXiv:cond-mat/0004497) and was half of it in CuCl (whose measured phonon we took from memory), and holes, edges of d or f bands and compounds of Pb, Bi or Po weren't tested."}, "notes": ["Spin–orbit coupling is left out. Where an edge is made of the levels of W, other than s levels, it can change that carrier's mass severalfold, and the other values change with the mass.", "Masses are in electron masses, at the polar phonons' energy from each band edge, and α is the Fröhlich coupling. The model leaves out short-range forces, which can trap a carrier whatever its α.", "Here k is in the reciprocal vectors of the cell that is given.", "The remaining notes are on the crystal's structure and ground state.", "The gap in r²SCAN+rVV10 is typically 20 to 30% too narrow, by our tests."], "caution": "Some of these results are doubtful; see the notes after them.", "structure": {"cell": {"a": 6.459, "b": 3.878, "c": 7.67}, "sites": [["W", "2a", 0, 0.0539, 0], ["O", "2a", 0, 0.0052, 0.2284], ["O", "2a", 0, 0.496, 0.481], ["F", "4c", 0.2798, 0.0186, 0.4654]], "relaxed_in": "r²SCAN+rVV10", "starting_structure": "a calculated one from the Materials Project"}, "values": {"electron_frohlich_coupling": null, "electron_polaron_binding_meV": null, "electron_polaron_mass_m_e": null, "hole_frohlich_coupling": null, "hole_polaron_binding_meV": null, "hole_polaron_mass_m_e": null, "mean_longitudinal_polar_phonon_meV": null}, "ground_state": {"method": "r²SCAN+rVV10", "program": "dft", "energy_above_hull_meV_per_atom": 60, "magnetic_order": "none"}, "notes_on_the_results": {"notes": ["A vibration at Γ is too near zero to tell whether the crystal would distort. It lies at 16i cm⁻¹, and its kinetic energy is 67% F and 29% O.", "ε∞ is 2.64. What follows is for the undistorted crystal, and leaves out any vibration that stays imaginary with the long wave's own field. By the others, 1/ε∞ − 1/ε₀, as a mean over directions, is 0.189. The longitudinal polar modes that screen most lie between 37 and 122 meV. One mean stands for them only roughly. Of all this, only ε∞ counts as a value.", "Electrons, at Γ: their bands are flat in some direction, so they have no mass, and the model doesn't apply.", "Holes, at the zone-boundary point k = (0.5, 0.5, 0): the conductivity mass is 1.8, and α uses ⟨√m⟩² = 2.5. Summed over the polar modes, α is 3.94, and with a mean phonon of 75 meV the length √(ħ/2mω) is 4.5 Å. The polaron is bound by 315 meV, and its mass is 9.8. With the band's anisotropy, the coupling is taken to add to the polaron's mass as α = 5.67 would in a round band. By direction and band, the masses run from about 0.99 to 50 or more, so one mass stands for them only roughly. The polaron's mass is unsure, since at so strong a coupling it rises steeply with any error in α, and the carrier may trap itself. None of these numbers for the holes counts as a value, since the crystal may distort.", "The remaining notes are on the crystal's structure and ground state.", "The crystal lies 60 meV per atom above another structure of this formula, one from the Materials Project in space group Cmcm."]}, "run_times": {"this_property": ["r²SCAN+rVV10 finite-difference Γ-point phonons with their ground state (10 atoms, 54 k-points): 24 s on 16 vCPUs (AMD EPYC).", "r²SCAN DFPT permittivity and Born charges with their ground state (10 atoms, 54 k-points, further k-points of its own for the field's response): 4 s on one H100 GPU.", "r²SCAN+rVV10 single point with band energies, 2 runs (10 atoms, 54 k-points, bands at 56 k-points): 35 to 36 s each on 4 vCPUs (Intel Xeon).", "Together these used 11 vCPU-minutes and 4 s of an H100."]}}